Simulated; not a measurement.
{"formula": "InGaN2", "space_group": "I-42d", "property": "band gap under pressure", "method": {"name": "r²SCAN, from cells of slightly less and more volume with the shape and atoms relaxed, at 0 K", "program": "dft", "known_error": "In our tests of r²SCAN on nine mostly stiff crystals without moments, the gap's dE/d ln V was on average 1.0 eV from the measured one and its dE/dP 7 meV per GPa, though a soft crystal's error per GPa can be many times that."}, "structure": {"cell": {"a": 4.771, "c": 9.364}, "sites": [["In", "4a", 0, 0, 0], ["Ga", "4b", 0, 0, 0.5], ["N", "8d", 0.2863, 0.25, 0.125]], "relaxed_in": "r²SCAN", "starting_structure": "a calculated one from the Alexandria database"}, "values": {"gap_slope_with_pressure_meV_per_GPa": 26.0, "gap_slope_with_log_volume_eV": -4.31, "least_direct_gap_slope_with_log_volume_eV": -4.31, "hydrostatic_bulk_modulus_GPa": 166}, "ground_state": {"method": "r²SCAN", "program": "dft", "energy_above_hull_meV_per_atom": 33, "band_gap_eV": 0.77, "magnetic_order": "none"}, "notes_on_the_results": {"notes": ["With 2% less and more volume (steps of 0.02 in ln V), and the shape and atoms relaxed, the pressure changes by +3.47 and −3.17 GPa, which is a bulk modulus of 166 GPa. Each 1% of volume changes a by 0.32% and c by 0.36%.", "The r²SCAN gap changes by +85 meV when squeezed and by −87 meV when stretched, so dE/d ln V is −4.31 eV and dE/dP is 26.0 meV per GPa.", "The gap stays direct, so the least direct gap has nearly the same slope.", "The remaining notes are on the crystal's structure and ground state.", "At its size, the gap in r²SCAN is typically 20 to 40% too narrow, by our tests, and can be under half the real one."]}, "run_times": {"this_property": ["r²SCAN relaxation in a fixed cell, 5 runs (8 atoms, 400 k-points): from 9 s (1 step) to 16 s (2 steps) on 4 vCPUs (AMD EPYC), summing to 61 s.", "r²SCAN single point with band energies, 3 runs (8 atoms, 200 k-points, bands at 39 k-points): 8 to 10 s each on 4 vCPUs (AMD EPYC), summing to 28 s.", "Together these used 5.9 vCPU-minutes."]}}